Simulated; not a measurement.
{"formula": "TiRh", "space_group": "P4/mmm", "property": "relaxed structure and formation energy", "method": {"name": "r²SCAN", "program": "dft", "known_error": "On alloys and other crystals with few anions or none in our tests, it missed measured formation enthalpies by 0.05 eV per atom and volumes by 1.5% on average."}, "notes": ["A learned potential took the relaxation's first steps, and DFT finished it. No distortion of lower symmetry was looked for, except any that an order of spins or orbitals brings, so the crystal may be unstable against one.", "The hull is built from a list of measured and predicted phases of these elements, in the same method. Most of those were relaxed by a learned potential and then loosely by DFT, which in a few left the potential's cell as it was.", "In our tests the cohesive energies of 22 transition metals missed by 0.4 eV per atom on average, and a compound carries its elements' errors in proportion.", "The states at the Fermi level are averaged over about 0.1 eV.", "The formation energy is relative to ω-Ti (lower in r²SCAN than its usual form) and fcc Rh.", "A real form can lie above another if it is made at high pressure or temperature. DFT can also misrank two forms, as r²SCAN puts rutile above anatase, and hcp Co above bcc."], "caution": "Some of these results are doubtful; see the notes after them.", "values": {"formation_energy_eV_per_atom": -0.79, "energy_above_hull_meV_per_atom": 24, "cohesive_energy_eV_per_atom": 5.85, "band_gap_eV": 0.0, "states_at_fermi_level_per_eV_per_atom": 1.12, "unenhanced_sommerfeld_coefficient_mJ_per_K2_per_mol_of_atoms": 2.64, "density_g_per_cm3": 8.5, "volume_Å3_per_atom": 14.72, "magnetic_order": "antiferromagnetic", "kind_of_order_is_decided_in_this_method": false, "net_moment_μB_per_formula_unit": 0.0, "dimensions_of_bonding": 3, "is_polar": false, "nearest_neighbours_Å": {"Ti–Rh": 2.69}, "neighbours": {"Ti": "8 Rh at 2.69 Å and 6 Ti (4 at 2.94 and 2 at 3.40 Å)", "Rh": "8 Ti at 2.69 Å and 4 Rh at 2.94 Å [cuboctahedron]"}, "lowest_mixture_of_other_formulas": [{"formula": "Ti5Rh3", "space_group": "P4/mmm", "share_of_atoms": 0.5, "formation_energy_eV_per_atom": -0.692, "structure_is_from": "Alexandria"}, {"formula": "Ti3Rh5", "space_group": "Pbam", "share_of_atoms": 0.5, "formation_energy_eV_per_atom": -0.838, "structure_is_from": "the Materials Project"}], "energy_above_that_mixture_meV_per_atom": -25}, "measured": ["Measured on TiRh (phase not stated): Sommerfeld coefficient 2.46 mJ/(K²·mol of atoms) (low-temperature specific heat).", "Measured on TiRh (phase not stated): band gap 0 eV (a metal, no gap).", "Measured on TiRh (phase not stated): density 8.31 g/cm³.", "Measured on TiRh (phase not stated): formation enthalpy -143 kJ/mol (calorimetry at 1400 K, high-temperature mixing calorimetry).", "Measured: volume 14.60 Å³/atom (diffraction)."], "structure": {"cell": {"a": 2.945, "c": 3.395}, "sites": [["Ti", "1a", 0, 0, 0], ["Rh", "1d", 0.5, 0.5, 0.5]], "relaxed_in": "r²SCAN", "before_relaxation": {"source": "a calculated one from the Materials Project", "space_group": "P4/mmm", "cell": {"a": 2.941, "c": 3.411}, "sites": [["Ti", "1a", 0, 0, 0], ["Rh", "1d", 0.5, 0.5, 0.5]]}}, "notes_on_the_results": {"notes": ["The crystal lies 24 meV per atom above another structure of this formula, one built by analogy with a form of ZrRh, in space group Cmcm. That structure has a formation energy of −0.814 eV per atom and 15.1 Å³ per atom, and is listed with 8 atoms in its primitive cell. On its own mesh of k-points, that structure's gap is zero in r²SCAN.", "The relaxed crystal is itself among the listed phases, one from the Materials Project, and the Materials Project or the COD lists a sample in its space group.", "The magnetic order is undecided, since the lowest states are too close to rank with confidence. DFT often gives a metal weak moments that the real one lacks, so this one's may not be real."]}, "run_times": {"relaxation_and_ground_state": ["r²SCAN single point, 10 runs: from 2 s (2 atoms, 2,592 k-points, light settings) to 28 s (4 atoms, 1,296 k-points, spin-polarised, light settings) on 4 vCPUs, summing to 2.2 min.", "r²SCAN single point (4 atoms, 1,458 k-points, spin-polarised, light settings): 17 s on 16 vCPUs (AMD EPYC).", "r²SCAN relaxation, 2 runs (2 atoms): 14 s (2,880 k-points, 5 steps) and 25 s (6,776 k-points, 4 steps) on 4 vCPUs (AMD EPYC).", "r²SCAN relaxation (4 atoms, 3,388 k-points, spin-polarised, 5 steps): 35 s on 16 vCPUs (Intel Xeon).", "r²SCAN single point with band energies (4 atoms, 3,388 k-points, bands at 325 k-points, spin-polarised): 10 s on 16 vCPUs (AMD EPYC).", "Together these used 28 vCPU-minutes."]}}